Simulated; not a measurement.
{"formula": "Ca(N2H4)2(BH4)2", "space_group": "C2/m", "property": "lattice thermal conductivity", "of": {"temperature_K": 300}, "method": {"name": "the phonons' Boltzmann equation with three-phonon, four-phonon and isotope scattering, and wave-like tunnelling between branches, on forces from r²SCAN+rVV10", "program": "The DFT code, phono3py 4.13 and FourPhonon 1.3, with our own scripts for the force constants", "known_error": "In our tests near 300 K, some in PBEsol, crystals that were too anharmonic for this method or had imaginary modes came out at 0.3 to 4 times the measured value."}, "notes": ["The crystal is taken as perfectly ordered, and any mixing of its elements on one kind of site, as in a solid solution, would usually lower the conductivity, and greatly if their masses differ widely.", "An element's sites are numbered in the order in which the structure lists them.", "Wavevectors q are in the reciprocal axes of the conventional cell.", "The remaining notes are on the crystal's structure and ground state.", "The gap in r²SCAN+rVV10 is typically 20 to 30% too narrow, by our tests."], "caution": "Some of these results are doubtful; see the notes after them.", "values": {"conductivity_W_per_m_K": null}, "structure": {"cell": {"a": 9.799, "b": 8.539, "c": 4.561, "beta": 109.42}, "sites": [["Ca", "2a", 0, 0, 0], ["B", "4i", 0.2877, 0, 0.0165], ["N", "8j", 0.0479, 0.2095, 0.4087], ["H", "4i", 0.2923, 0, 0.7516], ["H", "4i", 0.4087, 0, 0.2072], ["H", "8j", 0.0456, 0.3181, 0.3124], ["H", "8j", 0.1493, 0.1949, 0.5643], ["H", "8j", 0.224, 0.118, 0.0556]], "relaxed_in": "r²SCAN+rVV10", "starting_structure": "a calculated one from the Materials Cloud three-dimensional crystals database, as copied in the data set Massive Atomic Diversity"}, "ground_state": {"method": "r²SCAN+rVV10", "program": "dft", "energy_above_hull_meV_per_atom": 180, "magnetic_order": "none"}, "notes_on_the_results": {"notes": ["The conductivity isn't settled, since at 300 K the calculated widths of its phonons are on average 80.8% of their frequencies, counting none as over 100%, and we trust this perturbation theory only up to 8%. Without four-phonon scattering, whose calculated rates are unsure once they are so high, the mean width would be 9.1%. The fitted force constants give no imaginary phonon.", "Much of the heat would pass by tunnelling between modes, which this method overestimates in a crystal of weakly bound layers, chains or molecules. The solution itself came to 3.38 W/(m K), as a mean over directions. That and the figures below may be far off, and count as no values. In our tests, crystals that were too anharmonic mostly came out at 0.4 to 0.9 times their measured conductivities, but CuI at 4 times. The force constants were fitted to the forces in 70 randomly displaced supercells, with Born charges found by perturbation theory with r²SCAN.", "By direction, the solution came to 3.38 W/(m K) along a, 3.21 along b and 2.87 along c, and its principal values are 2.40, 3.21 and 4.53. The lowest lies 28° from c. The lowest isn't settled, since much of it is tunnelling between modes, which this method overestimates across weakly bound layers or chains. The middle principal value, 3.21, may be too high, since 98% of it is tunnelling between modes, which this method overestimates across weakly bound chains or molecules.", "The heat capacity is 2.08 MJ/(m³ K). In displacements as large as classical thermal motion's, the cubic forces are 17% of the harmonic ones. The strongest bonds set that figure, which says little of a loosely held atom. Over all the modes, most of which carry little heat, the phonons' widths are on average 80.8% of their frequencies, and would be 9.1% without four-phonon scattering. Four-phonon collisions make 77% of the scattering of those that carry the heat.", "Half of the heat is carried by phonons below 43 cm⁻¹, and nine tenths below 167, in a spectrum that reaches 3479 and whose widest gap runs from 2454 to 3370. Half is carried by free paths of over 1.7 nm, in modes that hold 0.38% of the heat capacity. Half is carried by phonons that are faster than 2.4 km/s, and half by those that live longer than 0.53 ps. These medians follow whichever modes still carry the heat, so more scattering can raise them.", "By frequency, in steps of 25 cm⁻¹ from zero, the shares of the heat are 17, 43, 16, 8, 0, 2, 4, 3, 1 and 0%, with 5% above 250. By branch, counted from the lowest at each wavevector, the first 6 carry 35, 29, 14, 6, 1 and 2%, and the other 63 together 13%.", "These are the 8 modes with the largest shares of the heat on this mesh of 270 wavevectors, each with its number of equivalent wavevectors, its frequency, speed and lifetime, and their joint share: branch 1 at q = (1/3, 0, 0), ×2, 31 cm⁻¹, 2.8 km/s, 1.5 ps, 6.5%; branch 1 at q = (0, 1/5, 0), ×2, 16 cm⁻¹, 2.1 km/s, 3.6 ps, 5.7%; branch 1 at q = (1/3, 1/5, −1/9), ×4, 37 cm⁻¹, 2.2 km/s, 1.2 ps, 4.9%; branch 2 at q = (1/3, 0, 0), ×2, 32 cm⁻¹, 2.5 km/s, 1.5 ps, 4.9%; branch 3 at q = (0, 0, 1/9), ×2, 43 cm⁻¹, 4.6 km/s, 0.54 ps, 4.6%; branch 3 at q = (1/3, 0, 0), ×2, 60 cm⁻¹, 4.1 km/s, 0.47 ps, 4.4%; branch 1 at q = (1/3, 0, −1/9), ×2, 24 cm⁻¹, 2.4 km/s, 1.3 ps, 4.1%; branch 2 at q = (1/3, 1/5, 0), ×4, 44 cm⁻¹, 2.4 km/s, 0.79 ps, 3.9%. The modes nearest Γ also stand for the longer waves that the mesh misses, so their shares, and those of the lowest frequencies, depend on the mesh. The four-phonon rates are sampled at random, so the lifetime and share of a mode that is scattered mostly that way can be far off.", "It would be 23% higher without four-phonon scattering, the same with one isotope of each element, and the same by relaxation times. Tunnelling between modes gives 98% of it, or 3.3 W/(m K), which is left out of the shares of the heat above. In grains of 100 nm, whose walls scatter every phonon, it is 3.38 W/(m K), or 100% as much. That includes 3.3 W/(m K) of tunnelling, which was calculated again with the walls' scattering added to the modes' widths. Of the heat in those grains, tunnelling aside, half is carried below 43 cm⁻¹ and nine tenths below 169, and the lowest three branches carry 78%. Tunnelling isn't calculated again for the mean values without four-phonon scattering and with one isotope of each element, but is held at 3.3 W/(m K).", "By the fitted force constants, the lowest optical mode at Γ is 60 cm⁻¹, with 63% of its kinetic energy on N and 28% on H (13% on H3); and the lowest mode of the waves that double the cell, at the zone-boundary point q = (1, 0, 0), is 18 cm⁻¹, with 37% of its kinetic energy on Ca, 25% on H, 23% on B and 15% on N. Under 40 cm⁻¹ the fit can be off by tens of cm⁻¹, and can hide a weak instability. A mode can be low because its atoms are heavy, so these shares needn't show which atom is held most loosely.", "At 300 K its phonons are strongly damped. Heat then also shifts their frequencies, which is left out, and can change the value by a third or more. The widths and the four-phonon share may be too high, and the conductivity too low, since the crystal has stiff bonds, with phonons up to 3479 cm⁻¹, and where such bonds swing, as in a molecular ion, this method can overstate four-phonon scattering. Hydrogen's zero-point motion is large, and its effect on the force constants is left out. In our test, r²SCAN gave LiH 1.5 times its measured conductivity, and NaH 3 times a pressed pellet's.", "In its harmonic spectrum, by frozen waves, a mode at Γ or on the zone's boundary is too soft, beside the calculation's noise, to be sure of its frequency or that it's real."]}, "run_times": {"this_property": ["Drawing of randomly displaced supercells: 3 s on 4 vCPUs (AMD EPYC).", "r²SCAN+rVV10 single point, 74 runs: from 4 s (92 atoms, 4 k-points) to 9 s (115 atoms, 2×2×2 k-mesh) on 16 vCPUs (AMD EPYC), summing to 8.2 min.", "r²SCAN DFPT permittivity and Born charges with their ground state (23 atoms, 60 k-points, further k-points of its own for the field's response): 10 s on 16 vCPUs (AMD EPYC).", "phono3py and FourPhonon, phonon Boltzmann transport with three-phonon scattering and randomly sampled four-phonon processes, after a fit of force constants to given forces (23 atoms, 270 three-phonon q-points): 6.6 min on 16 vCPUs (AMD EPYC).", "Together these used 4.0 vCPU-hours."]}}